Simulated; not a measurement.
{"material": "amorphous SiO₂/largely crystalline HfO₂ with an oxide layer of 75% Ge and 25% Mg", "family": "dipole layers between amorphous silica and largely crystalline hafnia", "design": {"dopant": "Mg", "codopant": "Ge", "share": 75}, "added_cations_1e14_per_cm2": {"Ge": 5.44, "Mg": 1.81}, "method": "Learned potentials made this structure. NEP89 quenched the two films, and PET-MAD relaxed them, and then, with every mass set to 25 u, melted the middle of the stack at 5000 K, held it at 3200 K for 4.5 ps, cooled it to 1400 K in 9 ps and then to 100 K, and relaxed it. r²SCAN at 500 eV (PAW, Γ point, dipole correction) then relaxed it for up to 12 steps, towards 0.12 eV/Å. Atoms tagged 0 stayed where the potentials put them, and those tagged 2 moved as one body. The undoped stacks' and crystalline oxides' values were calculated beforehand in the DFT code, with the same PAW files. A threshold shift is the vacuum step of a blank, which is the same stack with a layer of HfO₂, less this stack's.", "check_against_measurements": "This method missed its check: for six elements, differences between mean shifts were 0.32 V off, where 0.25 was allowed and predicting no change gives 0.44. That supports a large change's direction, and not its size. The other quantities are unchecked. No measured shift was compared for Ge.", "limits": "There is no silicon channel, gate metal or fixed charge, and the layer was put at the interface by hand. The potentials have no explicit long-range electrostatics. PET-MAD's energies favour large dipoles more than r²SCAN's do, so it probably exaggerates differences between layers. The slab's free faces can set its gap. The melt's height is fixed by an assumed volume for each oxide, which the added thickness mostly repeats.", "note": "This is one small glass. Its step scatters from glass to glass by 0.6 to 1.2 V, depending on the layer, so only the mean of many is a prediction. A state's shares are as the DFT code divides it among the atoms, and another division would give other shares.", "zero_of_the_shifts": "The blank only adds HfO₂ to HfO₂, which should shift nothing, yet its vacuum step lies 0.26 ± 0.05 V from that of the stack with no layer, for an unknown cause. So the zero of these shifts is unsure by about that much, and those from the blank were mostly more negative than the measured ones. This layer's mean shift is negative from the blank and positive from the stack with no layer, so the calculation doesn't show which way it moves a threshold.", "threshold_shift_of_all_cells_V": {"mean": -0.193, "standard_error": 0.07, "cells": 127, "mean_from_the_stack_with_no_layer": 0.063}, "r2SCAN": {"vacuum_step_hafnia_less_silica_eV": -0.188, "slab_gap_eV": 3.092, "highest_filled_state_shares": {"O": 0.95, "Si": 0.0, "Hf": 0.05, "Mg": 0.0, "Ge": 0.0}, "lowest_empty_state_shares": {"O": 0.55, "Si": 0.13, "Hf": 0.01, "Mg": 0.0, "Ge": 0.31}, "threshold_shift_V": -1.079, "largest_force_left_eV_per_angstrom": 0.107, "dopants": {"Ge": {"effective_coordination_number": 3.94, "oxygen_bond_angstrom": 1.772, "share_of_its_oxygens_on_Si": 0.3, "share_of_its_oxygens_on_Hf": 0.65}, "Mg": {"effective_coordination_number": 3.97, "oxygen_bond_angstrom": 1.992, "share_of_its_oxygens_on_Si": 0.56, "share_of_its_oxygens_on_Hf": 0.56}}, "Si_O_Si_bridges": 39, "oxygens_on_one_Si": 18, "O_O_bonds": 0}, "structure_from_the_learned_potentials": {"cell_angstrom": [10.5, 10.5, 29.0], "elements": "O O Si O O O O O O Si Si O Si Si Si O O O Si O O O Si O O O Si Si O O Si O O O Si O Si O O Si O O O O O Si O Si O Si Si O O Si Si Si O O O O O Si O O O O Si Si O O O O Hf O O Hf Hf O O Hf O O O Hf O O O O O O O O O Hf O O O Hf Hf O O Hf O Hf O O Hf O Hf O Hf O O O Hf O Hf Hf O O O O O Hf Hf O Hf Hf Hf Hf O O O O O O Hf O O O O Hf O O O O O Mg O Ge O O O Ge O Mg O Ge Ge Ge Ge O O O O O", "tags": "0111101110000010111110111110000101101110001000100110001101101110110101012112212111112221121122221122211112222121211112222211211211111122112222221111111111111111111111", "positions_angstrom": [[4.499, 5.243, 8.211], [1.767, 2.712, 10.119], [6.144, 3.72, 11.392], [6.228, 4.386, 15.673], [0.583, 7.221, 11.928], [5.368, 9.921, 8.041], [5.872, 3.863, 12.961], [10.286, 2.565, 12.036], [7.685, 0.644, 14.189], [0.792, 3.009, 8.861], [7.914, 2.068, 6.587], [8.447, 5.785, 8.72], [2.76, 0.124, 5.847], [0.438, 2.083, 6.076], [9.038, 2.289, 11.01], [2.792, 8.955, 5.433], [0.924, 4.776, 11.41], [7.137, 9.035, 12.573], [1.164, 5.868, 12.554], [7.638, 3.134, 11.051], [9.23, 8.249, 10.378], [0.823, 3.657, 5.692], [2.7, 9.698, 11.17], [5.947, 0.659, 10.045], [7.733, 6.579, 11.736], [4.746, 1.5, 17.542], [1.272, 3.192, 11.631], [3.788, 9.513, 8.234], [1.086, 4.467, 8.142], [6.609, 2.054, 5.582], [2.963, 7.455, 6.264], [6.281, 7.238, 9.397], [4.731, 3.863, 5.956], [4.884, 2.751, 10.928], [5.119, 6.032, 9.55], [4.02, 1.155, 5.428], [3.782, 7.048, 12.025], [9.957, 9.242, 13.029], [8.49, 0.763, 11.523], [8.201, 5.135, 7.263], [9.337, 1.757, 5.834], [6.716, 5.608, 6.694], [2.314, 3.015, 12.783], [8.079, 3.522, 7.291], [2.84, 0.066, 7.466], [6.01, 0.874, 8.456], [5.961, 4.971, 10.417], [5.057, 2.26, 6.114], [9.622, 5.495, 6.493], [4.342, 0.644, 16.163], [5.03, 1.201, 11.237], [3.342, 8.028, 7.741], [1.396, 0.926, 5.386], [5.08, 5.308, 6.682], [10.378, 8.607, 11.552], [2.635, 3.576, 17.953], [7.493, 1.018, 7.777], [1.08, 9.651, 11.027], [3.172, 8.548, 12.176], [1.676, 6.366, 6.281], [3.888, 6.588, 10.461], [6.834, 7.427, 12.824], [9.763, 2.687, 9.579], [4.261, 6.503, 5.883], [3.431, 9.55, 9.778], [0.346, 5.429, 13.926], [0.707, 5.04, 6.63], [7.487, 0.123, 12.659], [0.707, 1.94, 7.658], [5.265, 7.114, 12.627], [5.08, 1.998, 7.727], [6.023, 0.985, 12.525], [9.17, 4.748, 22.075], [1.295, 4.589, 17.941], [5.617, 10.445, 20.014], [3.919, 2.162, 23.18], [7.419, 2.162, 23.182], [8.292, 3.368, 13.768], [5.668, 6.111, 23.555], [3.801, 0.739, 19.44], [1.545, 0.581, 14.018], [0.142, 3.383, 15.487], [9.089, 4.892, 19.957], [8.073, 0.083, 16.273], [0.415, 8.885, 21.799], [9.171, 3.306, 23.604], [3.918, 8.884, 21.796], [2.884, 2.508, 19.144], [10.043, 0.31, 15.517], [3.922, 6.162, 21.596], [4.076, 4.474, 17.986], [3.789, 7.196, 17.27], [7.413, 8.883, 21.797], [9.163, 9.997, 22.082], [7.416, 6.164, 21.596], [9.164, 0.862, 23.554], [2.05, 10.424, 19.968], [0.724, 6.06, 19.361], [5.666, 10.001, 22.085], [7.423, 3.634, 21.788], [2.168, 3.304, 23.598], [0.183, 0.636, 19.358], [5.712, 5.033, 19.939], [6.524, 2.531, 14.337], [2.314, 5.038, 20.051], [0.419, 6.165, 21.595], [5.671, 4.75, 22.073], [5.667, 0.866, 23.561], [0.415, 7.408, 23.185], [9.12, 9.965, 20.026], [3.917, 7.408, 23.185], [4.591, 1.624, 14.836], [9.162, 8.552, 23.609], [3.83, 9.524, 18.254], [7.5, 0.488, 19.434], [5.632, 7.488, 19.351], [5.857, 3.307, 17.477], [0.417, 2.161, 23.178], [2.166, 6.109, 23.551], [3.921, 3.633, 21.786], [2.167, 0.862, 23.552], [0.414, 0.914, 21.595], [6.753, 6.765, 17.149], [7.261, 6.253, 19.332], [7.413, 7.408, 23.186], [6.729, 2.443, 19.167], [1.178, 1.68, 15.96], [2.166, 9.996, 22.08], [2.239, 8.575, 17.307], [5.433, 8.479, 17.518], [8.83, 0.875, 17.852], [7.001, 9.708, 17.905], [0.439, 9.381, 18.087], [0.522, 6.916, 17.309], [3.924, 0.914, 21.597], [2.166, 8.551, 23.607], [3.951, 6.154, 19.339], [2.171, 7.404, 19.221], [7.414, 0.914, 21.598], [0.419, 3.634, 21.784], [5.664, 8.555, 23.614], [2.17, 4.748, 22.073], [9.167, 6.111, 23.553], [5.669, 3.308, 23.6], [6.938, 2.016, 16.271], [9.111, 7.249, 18.979], [1.337, 8.543, 15.388], [0.634, 5.273, 16.221], [8.77, 8.619, 16.267], [9.74, 8.157, 17.597], [3.559, 0.567, 11.705], [5.283, 9.827, 15.943], [2.766, 0.218, 16.314], [8.261, 3.41, 19.363], [7.559, 4.475, 18.078], [3.132, 1.506, 13.482], [8.94, 5.373, 15.688], [7.965, 6.951, 10.004], [9.567, 4.224, 14.434], [7.231, 5.865, 15.711], [0.487, 9.736, 14.432], [2.634, 3.019, 16.425], [7.159, 6.948, 14.33], [0.787, 1.667, 17.825], [9.253, 2.144, 19.923], [2.751, 6.103, 12.851]]}, "structure_after_r2SCAN": {"cell_angstrom": [10.5, 10.5, 29.0], "elements": "O O Si O O O O O O Si Si O Si Si Si O O O Si O O O Si O O O Si Si O O Si O O O Si O Si O O Si O O O O O Si O Si O Si Si O O Si Si Si O O O O O Si O O O O Si Si O O O O Hf O O Hf Hf O O Hf O O O Hf O O O O O O O O O Hf O O O Hf Hf O O Hf O Hf O O Hf O Hf O Hf O O O Hf O Hf Hf O O O O O Hf Hf O Hf Hf Hf Hf O O O O O O Hf O O O O Hf O O O O O Mg O Ge O O O Ge O Mg O Ge Ge Ge Ge O O O O O", "tags": "0111101110000010111110111110000101101110001000100110001101101110110101012112212111112221121122221122211112222121211112222211211211111122112222221111111111111111111111", "positions_angstrom": [[4.499, 5.243, 8.211], [1.798, 2.674, 10.079], [6.191, 3.791, 11.345], [6.375, 4.51, 15.598], [0.694, 7.268, 11.715], [5.368, 9.921, 8.041], [5.914, 3.96, 12.902], [10.353, 2.677, 12.003], [7.807, 0.757, 14.105], [0.792, 3.009, 8.861], [7.914, 2.068, 6.587], [8.447, 5.785, 8.72], [2.76, 0.124, 5.847], [0.438, 2.083, 6.076], [9.088, 2.369, 11.004], [2.792, 8.955, 5.433], [1.07, 4.823, 11.264], [7.226, 9.126, 12.502], [1.267, 5.938, 12.396], [7.684, 3.201, 11.016], [9.262, 8.319, 10.31], [0.823, 3.657, 5.692], [2.73, 9.79, 11.157], [5.989, 0.664, 10.034], [7.772, 6.652, 11.676], [4.934, 1.625, 17.444], [1.358, 3.244, 11.572], [3.788, 9.513, 8.234], [1.086, 4.467, 8.142], [6.609, 2.054, 5.582], [2.963, 7.455, 6.264], [6.316, 7.287, 9.321], [4.731, 3.863, 5.956], [4.954, 2.803, 10.866], [5.155, 6.089, 9.513], [4.02, 1.155, 5.428], [3.851, 7.155, 11.987], [10.067, 9.233, 12.968], [8.569, 0.838, 11.471], [8.201, 5.135, 7.263], [9.337, 1.757, 5.834], [6.716, 5.608, 6.694], [2.407, 3.093, 12.716], [8.079, 3.522, 7.291], [2.84, 0.066, 7.466], [6.01, 0.874, 8.456], [6.009, 5.034, 10.366], [5.057, 2.26, 6.114], [9.622, 5.495, 6.493], [4.529, 0.755, 16.074], [5.094, 1.261, 11.207], [3.342, 8.028, 7.741], [1.396, 0.926, 5.386], [5.08, 5.308, 6.682], [10.445, 8.661, 11.463], [2.799, 3.67, 17.8], [7.493, 1.018, 7.777], [1.116, 9.751, 10.957], [3.199, 8.636, 12.156], [1.676, 6.366, 6.281], [3.951, 6.688, 10.423], [6.91, 7.526, 12.768], [9.781, 2.733, 9.558], [4.261, 6.503, 5.883], [3.464, 9.579, 9.774], [0.429, 5.511, 13.742], [0.707, 5.04, 6.63], [7.56, 0.209, 12.605], [0.707, 1.94, 7.658], [5.333, 7.25, 12.584], [5.08, 1.998, 7.727], [6.099, 1.061, 12.478], [9.396, 4.866, 21.929], [1.459, 4.677, 17.803], [5.833, 10.568, 19.863], [4.144, 2.28, 23.034], [7.644, 2.28, 23.036], [8.385, 3.493, 13.651], [5.893, 6.229, 23.409], [4.006, 0.856, 19.312], [1.694, 0.612, 13.872], [0.29, 3.475, 15.344], [9.336, 5.003, 19.799], [8.237, 0.189, 16.166], [0.64, 9.003, 21.653], [9.397, 3.424, 23.458], [4.144, 9.002, 21.65], [3.036, 2.602, 18.997], [10.198, 0.396, 15.387], [4.148, 6.28, 21.45], [4.232, 4.571, 17.844], [4.004, 7.317, 17.134], [7.638, 9.001, 21.651], [9.388, 10.115, 21.936], [7.642, 6.282, 21.45], [9.389, 0.98, 23.408], [2.268, 10.522, 19.818], [0.91, 6.149, 19.225], [5.892, 10.119, 21.939], [7.648, 3.752, 21.642], [2.393, 3.422, 23.452], [0.415, 0.75, 19.237], [5.921, 5.118, 19.754], [6.644, 2.653, 14.278], [2.522, 5.151, 19.9], [0.644, 6.283, 21.449], [5.896, 4.868, 21.927], [5.892, 0.984, 23.415], [0.641, 7.526, 23.039], [9.348, 10.105, 19.877], [4.142, 7.526, 23.039], [4.74, 1.733, 14.749], [9.388, 8.67, 23.463], [4.035, 9.639, 18.129], [7.712, 0.618, 19.304], [5.832, 7.597, 19.242], [6.042, 3.443, 17.413], [0.642, 2.279, 23.033], [2.392, 6.227, 23.405], [4.146, 3.751, 21.64], [2.392, 0.98, 23.406], [0.64, 1.032, 21.449], [6.949, 6.876, 17.06], [7.467, 6.369, 19.204], [7.638, 7.526, 23.04], [6.982, 2.583, 19.051], [1.335, 1.764, 15.832], [2.392, 10.114, 21.934], [2.445, 8.678, 17.19], [5.636, 8.601, 17.43], [8.982, 1.057, 17.699], [7.234, 9.795, 17.803], [0.634, 9.489, 17.948], [0.668, 6.994, 17.19], [4.15, 1.032, 21.452], [2.392, 8.669, 23.462], [4.142, 6.26, 19.2], [2.362, 7.5, 19.06], [7.639, 1.032, 21.452], [0.644, 3.752, 21.638], [5.889, 8.673, 23.468], [2.396, 4.866, 21.927], [9.392, 6.229, 23.407], [5.895, 3.426, 23.454], [7.085, 2.15, 16.178], [9.282, 7.39, 18.868], [1.503, 8.619, 15.286], [0.764, 5.361, 16.093], [8.958, 8.728, 16.136], [9.924, 8.269, 17.473], [3.626, 0.644, 11.657], [5.509, 9.966, 15.856], [2.951, 0.316, 16.202], [8.551, 3.519, 19.149], [7.805, 4.595, 17.912], [3.263, 1.612, 13.434], [9.101, 5.472, 15.55], [7.993, 7.015, 9.951], [9.699, 4.306, 14.298], [7.4, 5.965, 15.629], [0.631, 9.788, 14.33], [2.788, 3.112, 16.269], [7.261, 7.056, 14.262], [0.936, 1.787, 17.672], [9.514, 2.275, 19.799], [2.833, 6.177, 12.779]]}, "run_times": ["melt and quench of 2 cells with the learned potential PET-MAD, 64 runs (166 atoms): 1,960 to 6,501 s each on 4 vCPUs (AMD EPYC, Intel Xeon).", "r²SCAN relaxation, 128 runs (166 atoms): 92 to 930 s each on 16 vCPUs (AMD EPYC, Intel Xeon).", "HSE06 single point, 4 runs (166 atoms): 463 to 975 s each on 16 vCPUs (AMD EPYC, Intel Xeon)."]}